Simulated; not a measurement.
{"series": "Core levels after adsorption of the methylchlorosilanes on bare monoclinic ZrO₂(-111)", "what_changes": "the number of Cl", "about": "These values are gathered from the members' own records, and the series may have further members that aren't given here. A pair of members is compared in the methods that have both. The methods disagree on it if two put it in opposite orders, each by more than any stated margin, and it's otherwise too close to tell if one is within that margin. Signs are counted likewise. A percentage is null where the mean size is within the margin. Agreement between methods doesn't show that they're right.", "quantities": [{"quantity": "Si 2p3/2 binding energy from the clean face's vacuum level, in eV", "methods_and_checks": ["Plane-wave PAW DFT in VASP 6.6.1, as the difference of total energies with and without a core hole, corrected on a surface for the hole's periodic images. Each functional takes the same structure, which r²SCAN+rVV10 in our DFT code relaxed, mostly from a learned potential's proposal. Each element's binding energies are tied to one measured line, so the functionals' agreement on their size shows little, and it's their changes between members that test them. The runs have a frozen core, and on our test molecules r²SCAN's 2p shifts of Al, Si, P and S were on average 6 to 7% larger than all-electron PySCF's, by up to 0.6 eV, and some metals' were off by as large a share or more. A small shift whose initial- and final-state parts nearly cancel can be off by a larger one. A member with unlike atoms of an element gives the sort that its note names. Unless the quantity names an element, that atom can be of another element from one member to the next, as the one that binds comes first. Outside metals each face has its own zero, its vacuum level, so a change of binding energy between faces includes that of their potentials, and spectra wouldn't show it as it stands. Members can differ in their site and coverage, and their own records have the known errors."], "members": [{"member": "SiMe3Cl", "note": "2p3/2 of Si in SiMe3Cl, bonded to 3 C and Cl; its sort is unchecked against measurements", "r²SCAN": 106.77, "HSE06": 106.85, "PBEsol": 106.7}, {"member": "SiCl4", "note": "2p3/2 of Si in SiCl4, bonded to 4 Cl, and to O of the surface; its sort is unchecked against measurements", "r²SCAN": 108.15, "HSE06": 108.28, "PBEsol": 107.91}], "agreement": {"margin": 0.1, "all methods": {"on_each_member's_sign": {"agree": 2, "disagree": 0}, "on_each_pair's_order": {"agree": 1, "disagree": 0}}, "HSE06 against r²SCAN": {"on_each_member's_sign": {"agree": 2, "disagree": 0}, "on_each_pair's_order": {"agree": 1, "disagree": 0}, "mean_difference": 0.105, "mean_absolute_difference_as_percent_of_the_mean_size": 0.1, "mean_absolute_difference_in_changes_between_members_as_percent_of_their_mean_size": 3.6}, "PBEsol against r²SCAN": {"on_each_member's_sign": {"agree": 2, "disagree": 0}, "on_each_pair's_order": {"agree": 1, "disagree": 0}, "mean_difference": -0.155, "mean_absolute_difference_as_percent_of_the_mean_size": 0.1, "mean_absolute_difference_in_changes_between_members_as_percent_of_their_mean_size": 12.3}}}, {"quantity": "shift of the named atom's line from the free molecule's, in eV", "methods_and_checks": ["Plane-wave PAW DFT in VASP 6.6.1, as the difference of total energies with and without a core hole, corrected on a surface for the hole's periodic images. Each functional takes the same structure, which r²SCAN+rVV10 in our DFT code relaxed, mostly from a learned potential's proposal. Each element's binding energies are tied to one measured line, so the functionals' agreement on their size shows little, and it's their changes between members that test them. The runs have a frozen core, and on our test molecules r²SCAN's 2p shifts of Al, Si, P and S were on average 6 to 7% larger than all-electron PySCF's, by up to 0.6 eV, and some metals' were off by as large a share or more. A small shift whose initial- and final-state parts nearly cancel can be off by a larger one. A member with unlike atoms of an element gives the sort that its note names. Unless the quantity names an element, that atom can be of another element from one member to the next, as the one that binds comes first. Outside metals each face has its own zero, its vacuum level, so a change of binding energy between faces includes that of their potentials, and spectra wouldn't show it as it stands. Members can differ in their site and coverage, and their own records have the known errors."], "members": [{"member": "SiMe3Cl", "note": "2p3/2 of Si in SiMe3Cl, bonded to 3 C and Cl; counted from free SiMe3Cl's Si bonded to 3 C and Cl; its sort is unchecked against measurements", "r²SCAN": -0.14, "HSE06": -0.1, "PBEsol": -0.2}, {"member": "SiCl4", "note": "2p3/2 of Si in SiCl4, bonded to 4 Cl, and to O of the surface; counted from free SiCl4's Si bonded to 4 Cl; its sort is unchecked against measurements", "r²SCAN": -2.05, "HSE06": -2.0, "PBEsol": -2.07}], "agreement": {"margin": 0.1, "all methods": {"on_each_member's_sign": {"agree": 1, "disagree": 0, "too_close_to_tell": 1}, "on_each_pair's_order": {"agree": 1, "disagree": 0}}, "HSE06 against r²SCAN": {"on_each_member's_sign": {"agree": 1, "disagree": 0, "too_close_to_tell": 1}, "on_each_pair's_order": {"agree": 1, "disagree": 0}, "mean_difference": 0.045, "mean_absolute_difference_as_percent_of_the_mean_size": 4.1, "mean_absolute_difference_in_changes_between_members_as_percent_of_their_mean_size": 0.5}, "PBEsol against r²SCAN": {"on_each_member's_sign": {"agree": 2, "disagree": 0}, "on_each_pair's_order": {"agree": 1, "disagree": 0}, "mean_difference": -0.04, "mean_absolute_difference_as_percent_of_the_mean_size": 3.7, "mean_absolute_difference_in_changes_between_members_as_percent_of_their_mean_size": 2.1}}}, {"quantity": "Cl 2p3/2 binding energy from the clean face's vacuum level, in eV", "methods_and_checks": ["Plane-wave PAW DFT in VASP 6.6.1, as the difference of total energies with and without a core hole, corrected on a surface for the hole's periodic images. Each functional takes the same structure, which r²SCAN+rVV10 in our DFT code relaxed, mostly from a learned potential's proposal. Each element's binding energies are tied to one measured line, so the functionals' agreement on their size shows little, and it's their changes between members that test them. The runs have a frozen core, and on our test molecules r²SCAN's 2p shifts of Al, Si, P and S were on average 6 to 7% larger than all-electron PySCF's, by up to 0.6 eV, and some metals' were off by as large a share or more. A small shift whose initial- and final-state parts nearly cancel can be off by a larger one. A member with unlike atoms of an element gives the sort that its note names. Unless the quantity names an element, that atom can be of another element from one member to the next, as the one that binds comes first. Outside metals each face has its own zero, its vacuum level, so a change of binding energy between faces includes that of their potentials, and spectra wouldn't show it as it stands. Members can differ in their site and coverage, and their own records have the known errors."], "members": [{"member": "SiMe3Cl", "note": "2p3/2 of Cl in SiMe3Cl, bonded to Si, and to Zr of the surface; its sort is unchecked against measurements", "r²SCAN": 205.31, "HSE06": 205.31, "PBEsol": 205.24}, {"member": "SiCl4", "note": "2p3/2 of Cl in SiCl4, bonded to Si, and to Zr of the surface; its sort is unchecked against measurements", "r²SCAN": 204.28, "HSE06": 204.28, "PBEsol": 204.27}], "agreement": {"margin": 0.1, "all methods": {"on_each_member's_sign": {"agree": 2, "disagree": 0}, "on_each_pair's_order": {"agree": 1, "disagree": 0}}, "HSE06 against r²SCAN": {"on_each_member's_sign": {"agree": 2, "disagree": 0}, "on_each_pair's_order": {"agree": 1, "disagree": 0}, "mean_difference": 0.0, "mean_absolute_difference_as_percent_of_the_mean_size": 0.0, "mean_absolute_difference_in_changes_between_members_as_percent_of_their_mean_size": 0.0}, "PBEsol against r²SCAN": {"on_each_member's_sign": {"agree": 2, "disagree": 0}, "on_each_pair's_order": {"agree": 1, "disagree": 0}, "mean_difference": -0.04, "mean_absolute_difference_as_percent_of_the_mean_size": 0.0, "mean_absolute_difference_in_changes_between_members_as_percent_of_their_mean_size": 5.8}}}, {"quantity": "shift from the substrate's own line, of a surface atom that the species has changed, in eV", "methods_and_checks": ["Plane-wave PAW DFT in VASP 6.6.1, as the difference of total energies with and without a core hole, corrected on a surface for the hole's periodic images. Each functional takes the same structure, which r²SCAN+rVV10 in our DFT code relaxed, mostly from a learned potential's proposal. Each element's binding energies are tied to one measured line, so the functionals' agreement on their size shows little, and it's their changes between members that test them. The runs have a frozen core, and on our test molecules r²SCAN's 2p shifts of Al, Si, P and S were on average 6 to 7% larger than all-electron PySCF's, by up to 0.6 eV, and some metals' were off by as large a share or more. A small shift whose initial- and final-state parts nearly cancel can be off by a larger one. A member with unlike atoms of an element gives the sort that its note names. Unless the quantity names an element, that atom can be of another element from one member to the next, as the one that binds comes first. Outside metals each face has its own zero, its vacuum level, so a change of binding energy between faces includes that of their potentials, and spectra wouldn't show it as it stands. Members can differ in their site and coverage, and their own records have the known errors."], "members": [{"member": "SiMe3Cl", "note": "3d5/2 of surface Zr bonded to 6 O, and to Cl of the species; its sort is unchecked against measurements", "r²SCAN": 0.11, "HSE06": 0.13, "PBEsol": 0.09}, {"member": "SiCl4", "note": "3d5/2 of surface Zr bonded to 6 O, and to Cl of the species; its sort is unchecked against measurements", "r²SCAN": 0.11, "HSE06": 0.13, "PBEsol": 0.07}], "agreement": {"margin": 0.1, "all methods": {"on_each_member's_sign": {"agree": 0, "disagree": 0, "too_close_to_tell": 2}, "on_each_pair's_order": {"agree": 0, "disagree": 0, "too_close_to_tell": 1}}, "HSE06 against r²SCAN": {"on_each_member's_sign": {"agree": 2, "disagree": 0}, "on_each_pair's_order": {"agree": 0, "disagree": 0, "too_close_to_tell": 1}, "mean_difference": 0.02, "mean_absolute_difference_as_percent_of_the_mean_size": 18.2, "mean_absolute_difference_in_changes_between_members_as_percent_of_their_mean_size": null}, "PBEsol against r²SCAN": {"on_each_member's_sign": {"agree": 0, "disagree": 0, "too_close_to_tell": 2}, "on_each_pair's_order": {"agree": 0, "disagree": 0, "too_close_to_tell": 1}, "mean_difference": -0.03, "mean_absolute_difference_as_percent_of_the_mean_size": 27.3, "mean_absolute_difference_in_changes_between_members_as_percent_of_their_mean_size": null}}}]}